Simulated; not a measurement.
{"formula": "Sc3TiO6", "space_group": "P-1", "property": "magnetic ordering temperature, exchange couplings and magnons", "method": {"name": "r²SCAN+U (U = 1.4 eV on Ti) fit to collinear orders' energies, with a classical Monte Carlo", "program": "The DFT code and UppASD 6.0.2", "known_error": "On oxides and fluorides with a U it was mostly too low, and came within a quarter of the measured ordering temperature for 7 of 9 in our first test but only 1 of 11 in a second, where it gave 0.1 to 2 times the measured one, and it was far too high for a ferromagnetic iodide."}, "notes": ["These values belong to the calculated collinear order, which may well not be the real one, and another order would have others.", "The couplings are from the energies of collinear orders, with the relaxed crystal held. 28 runs were made, in cells of up to 40 atoms. The k-meshes have 24 to 48 points.", "The model leaves out anisotropy, which can hold a collinear order against a small gain.", "The Curie–Weiss temperature is much rougher than an ordering temperature, and can have the wrong sign where couplings compete.", "A coupling's neighbours are the number of such pairs that an atom of its first site has, on average.", "With the same couplings, quantum spins S would have mean-field and Curie–Weiss temperatures (S + 1)/S times as large as these classical ones.", "With a U the couplings and magnons may still be too strong. Classical spins order too low, which can hide that in the temperature.", "An element's sites are numbered as they come in the structure.", "The remaining notes are on the crystal's structure and ground state.", "The crystal's structure is within 0.1 Å of space group R-3.", "r²SCAN+U can choose the wrong magnetic order, or give one to a crystal that really has none.", "A U can give moments to a compound with one d electron that really has none, as it does the metal SrVO₃, and VO₂, whose ions really pair.", "With a U, an order of the d orbitals can distort a crystal far more than it really does."], "caution": "Some of these results are doubtful; see the notes after them.", "structure": {"cell": {"a": 6.137, "b": 6.177, "c": 6.183, "alpha": 92.14, "beta": 92.21, "gamma": 91.6}, "sites": [["Sc", "2i", 0.0604, 0.5714, 0.7547], ["Sc", "2i", 0.2471, 0.9408, 0.4324], ["Sc", "2i", 0.4313, 0.2492, 0.9384], ["Ti", "1a", 0, 0, 0], ["Ti", "1h", 0.5, 0.5, 0.5], ["O", "2i", 0.0347, 0.9005, 0.684], ["O", "2i", 0.0985, 0.3133, 0.9634], ["O", "2i", 0.1914, 0.5869, 0.4256], ["O", "2i", 0.3105, 0.9667, 0.0961], ["O", "2i", 0.4081, 0.5748, 0.8143], ["O", "2i", 0.4253, 0.1859, 0.5923]], "relaxed_in": "r²SCAN+U (U = 1.4 eV on Ti)", "starting_structure": "a calculated one from the Alexandria database"}, "values": {"curie_temperature_K": null, "mean_field_temperature_K": null, "curie_weiss_temperature_K": 2.9, "model_keeps_the_order": false, "magnon_bandwidth_meV": null, "mean_spins_with_what_they_induce_μB": {"Ti1": 1.0, "Ti2": 1.0}, "chief_couplings": [{"pair": "Ti1–Ti2", "distance_Å": 5.15, "neighbours": 2, "J_meV": 0.16}, {"pair": "Ti1–Ti2", "distance_Å": 5.39, "neighbours": 4, "J_meV": 0.06}, {"pair": "Ti1–Ti2", "distance_Å": 5.42, "neighbours": 2, "J_meV": 0.09}, {"pair": "Ti1–Ti1", "distance_Å": 6.14, "neighbours": 2, "J_meV": 0.0}, {"pair": "Ti1–Ti1", "distance_Å": 6.18, "neighbours": 2, "J_meV": -0.35}, {"pair": "Ti1–Ti1", "distance_Å": 6.18, "neighbours": 2, "J_meV": 0.32}, {"pair": "Ti1–Ti1", "distance_Å": 8.54, "neighbours": 2, "J_meV": 0.0}, {"pair": "Ti1–Ti1", "distance_Å": 8.57, "neighbours": 2, "J_meV": 0.0}, {"pair": "Ti2–Ti2", "distance_Å": 6.14, "neighbours": 2, "J_meV": 0.01}, {"pair": "Ti2–Ti2", "distance_Å": 6.18, "neighbours": 2, "J_meV": 0.07}, {"pair": "Ti2–Ti2", "distance_Å": 6.18, "neighbours": 2, "J_meV": -0.04}]}, "ground_state": {"method": "r²SCAN+U", "program": "dft", "energy_above_hull_meV_per_atom": 4, "magnetic_order": "ferromagnetic", "kind_of_order_is_decided_in_this_method": false}, "notes_on_the_results": {"notes": ["They are fitted to E = −Σ J e·e over pairs of unit vectors, so a positive J favours parallel spins. There are 16 couplings, out to 8.6 Å, which take in those of longer bonds. Of the couplings, 4 are too small to tell from none, and taken as none. The fit misses the energies by 0.00 meV per spin, where those energies span 1.0 meV per spin. One of the orders lies 0.10 meV per spin below the calculated order.", "All of one atom's couplings add up to: Ti1 +0.68, Ti2 +0.80 meV.", "Cooled in UppASD, the model ends in a spiral with a period of about 14 Å, 0.12 meV per spin below this order. That gain is 25.1% of the cooled state's energy. In that state the Ti1–Ti2 pairs at 5.42 Å that are parallel in this order have a mean cosine of −0.24, and the Ti1–Ti1 pairs at 6.18 Å that are parallel in this order have a mean cosine of +0.12.", "In a classical Monte Carlo (UppASD) the cooled state orders at 2.4 K, against 5.2 K in mean field. Since that state isn't the collinear order that was calculated, neither of its temperatures is given as a value.", "The remaining notes are on the crystal's structure and ground state.", "The crystal's relaxation began in space group R-3 with 20 atoms in the primitive cell, and didn't keep that symmetry.", "The magnetic order is undecided, since the lowest states are too close to rank with confidence.", "The gap depends on the order: in r²SCAN+U and on the same k-points, another state, with opposed spins and no net moment, has a gap that is 0.16 eV wider."]}, "run_times": {"this_property": ["r²SCAN+U single point, 28 runs (spin-polarised): from 11 s (20 atoms, 48 k-points) to 66 s (40 atoms, 24 k-points) on 16 vCPUs, summing to 12 min.", "UppASD, classical Heisenberg Monte Carlo temperature scan with the model's ground state (2 spins and 16 couplings per cell, supercells of some thousands of spins): 30 s on 16 vCPUs (Intel Xeon).", "Together these used 3.3 vCPU-hours."]}}